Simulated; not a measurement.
{"formula": "ZnGeAsP", "space_group": "R3m", "property": "surface energy and work function", "of": {"face": "(1 0 -1 1)", "terminations": ["half a plane of Ge, with P at 0.40 Å beneath it as cut", "half a plane of Ge, with As at 1.30 Å beneath it as cut"]}, "method": {"name": "r²SCAN on a slab", "program": "dft", "known_error": "In our r²SCAN tests, work functions were 0.2 eV too low on average and up to 0.7 (37 faces of 16 crystals), and five elements' mean surface energies within 21% of measurement; compounds' are untested."}, "notes": ["The surface stress is rough: in our test on one face of a metal, it went from 0.8 to 1.9 N/m with the mesh and the thickness.", "The cut leaves half of one plane on each side, and a face that ends in a whole plane can have very different values.", "The cut breaks 5.9 Ge–As (2.50 Å), 3.9 Zn–P (2.32 Å) and 2.0 Ge–P (2.27 Å) bonds per nm², for the two new faces together.", "The slab's two sides differ, so its energy and stress are their means, and any pair of numbers is in the order of the terminations.", "The slab is bare and stoichiometric. A learned potential (PET-OMat) chose its cut and starting positions, from which r²SCAN relaxed it, with its middle held. A reconstruction may have been missed, and no other thickness was tried."], "caution": "Some of these results are doubtful; see the notes after them.", "values": {"mean_surface_energy_J_per_m2": 0.92, "work_function_eV": [4.62, 4.46], "mean_tensile_surface_stress_averaged_over_directions_N_per_m": 0.7, "outer_atoms_move_out_from_slab_middle_A": [{"Ge": -0.42}, {"Ge": -0.81}]}, "structure": {"cell": {"a": 3.927, "c": 19.224}, "sites": [["Zn", "3a", 0, 0, 0], ["Ge", "3a", 0, 0, 0.4774], ["As", "3a", 0, 0, 0.8661], ["P", "3a", 0, 0, 0.3593]], "relaxed_in": "r²SCAN", "starting_structure": "a calculated one from the Alexandria database", "slab": {"atoms": 40, "thickness_A": 16.7, "surface_cell": {"a": 6.8, "b": 7.85, "gamma": 73.2}}}, "ground_state": {"method": "r²SCAN", "program": "dft", "energy_above_hull_meV_per_atom": 48, "magnetic_order": "none"}, "notes_on_the_results": {"notes": ["Relaxing forms new Ge–P bonds of 2.28 Å in place of severed ones.", "It moves P atoms by up to 2.0 Å, so the values are of a face that has rearranged, and may no longer end as it was cut.", "Another cut of this face gives 0.97 J/m², as the mean of its two sides.", "Another cut of this face gives 1.02 J/m², as the mean of its two sides.", "The remaining notes are on the crystal's structure and ground state.", "Another structure of this formula, one from the Materials Project in space group I2_12_12_1, lies 41 meV per atom below the crystal.", "The ground state's bands, in r²SCAN, touch or overlap only slightly, and that functional can close a real gap."]}, "run_times": {"this_property": ["The learned potential PET-OMat, first guess at the structure, which DFT may not use (4 atoms): 8 s on 4 vCPUs (AMD EPYC).", "The learned potential PET-OMat, screening and relaxations of candidate slabs, 3 runs (at most 112 atoms): from 53 s (1 face) to 2.4 min (12 faces) on 16 vCPUs (AMD EPYC), summing to 4.6 min.", "r²SCAN relaxation in a fixed cell (8 atoms, 100 k-points, cell with vacuum, 5 steps): 15 s on 4 vCPUs (AMD EPYC).", "r²SCAN relaxation in a fixed cell, 4 runs (cell with vacuum): from 36 s (20 atoms, 60 k-points, 5 steps) to 2.1 min (40 atoms, 30 k-points, 8 steps) on 16 vCPUs, summing to 6.8 min.", "r²SCAN single point, 3 runs: from 11 s (8 atoms, 196 k-points, cell with vacuum) to 57 s (4 atoms, 2,352 k-points) on 4 vCPUs (AMD EPYC), summing to 94 s.", "r²SCAN single point, 5 runs: from 33 s (8 atoms, 1,120 k-points) to 1.9 min (40 atoms, 56 k-points, cell with vacuum) on 16 vCPUs, summing to 5.9 min.", "Together these used 4.7 vCPU-hours.", "These runs were for 5 cuts of its faces together."]}}